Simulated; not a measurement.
{"formula": "La6P3TeSe2", "space_group": "C2/m", "property": "plasma frequency and Fermi velocity", "method": {"name": "r²SCAN+rVV10", "program": "The DFT code and BoltzTraP2 26.3.1", "known_error": "In our tests on 28 metals, its plasma frequencies missed the measured ones by 13% in the median and were mostly too high, most of all in the magnets Fe and FeSn, at 1.7 and 2.6 times the measured."}, "notes": ["BoltzTraP2 interpolated the bands from 10112 irreducible k-points. The sums over the Fermi surface are at 300 K, without spin–orbit coupling. The plasma frequency is Drude's, unscreened. All electrons are taken to have one mean free path λ, which isn't calculated. Correlations that make electrons heavier are left out."], "structure": {"cell": {"a": 18.98, "b": 4.301, "c": 8.736, "beta": 104.36}, "sites": [["La", "4i", 0.163, 0, 0.092], ["La", "4i", 0.1743, 0, 0.5761], ["La", "4i", 0.4968, 0, 0.7702], ["P", "2a", 0, 0, 0], ["P", "4i", 0.3342, 0, 0.6681], ["Te", "2c", 0, 0, 0.5], ["Se", "4i", 0.3324, 0, 0.1659]], "relaxed_in": "r²SCAN+rVV10", "starting_structure": "a calculated one from the Alexandria database"}, "values": {"plasma_frequency_eV": 3.5, "rms_fermi_velocity_1e5_m_per_s": 5.75, "resistivity_times_mean_free_path_1e-16_ohm_m2": 24.1, "lowest_plasma_frequency_eV": 3.14, "highest_plasma_frequency_eV": 3.71, "resistivity_times_mean_free_path_along_best_axis_1e-16_ohm_m2": 22.1, "resistivity_times_mean_free_path_along_worst_axis_1e-16_ohm_m2": 29.0}, "ground_state": {"method": "r²SCAN+rVV10", "program": "dft", "energy_above_hull_meV_per_atom": 11, "magnetic_order": "none"}, "notes_on_the_results": {"notes": ["The plasma frequency is 3.71 eV at 14° from [101], 3.64 along b and 3.14 at 26° from c, with a root mean square of 3.50. On their own k-mesh, these sums have 0.41 states per eV and atom at the Fermi level.", "The resistivity times λ is 22.1 × 10⁻¹⁶ Ω m² at 14° from [101], 22.4 along b and 29.0 at 27° from c, with a harmonic mean of 24.1."]}, "run_times": {"this_property": ["r²SCAN+rVV10 single point with band energies, 18 runs (12 atoms, 135 k-points): from 18 s (bands at 69 k-points) to 1.8 min (bands at 1,685 k-points) on 16 vCPUs (AMD EPYC), summing to 18 min.", "BoltzTraP2, band interpolation and Boltzmann transport, 4 runs (12 atoms, 4 bands): from 4 s (69 irreducible k-points) to 10 s (1,171 irreducible k-points) on 4 vCPUs (AMD EPYC), summing to 23 s.", "BoltzTraP2, band interpolation and Boltzmann transport, 2 runs (12 atoms, 4 bands): 1.8 min (3,554 irreducible k-points) and 3.9 min (10,112 irreducible k-points) on 32 vCPUs (AMD EPYC).", "Together these used 7.8 vCPU-hours."]}}